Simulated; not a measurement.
{"formula": "Cd4TeSeS2", "space_group": "I-42m", "property": "point defect", "of": {"defect": "Se vacancy"}, "method": {"name": "r²SCAN+rVV10 supercell at one k-point, searched from several starting structures in PBEsol, corrected for its size, and set against HSE06's band edges", "program": "VASP 6.6.1, with our DFT code for the band edges and the permittivity, and pydefect 0.10.1 for the correction", "known_error": "Seven anion vacancies' levels were 0.6 eV from measured ones on average; formation energies were 0.5 eV off for Schottky and Frenkel pairs, nearly all in halides, and a like calculation of neutral oxygen vacancies was 0.8 eV off."}, "notes": ["Charges from +2 to 0 were calculated, in a supercell of 48 atoms whose images lie 11.4 Å apart. There, at one mean-value k-point, away from Γ, VASP relaxed seven defect structures with PBEsol, and then, with r²SCAN+rVV10, the best at each charge that the defect held. A relaxation stops, often at its first step in the second functional, once it is predicted to gain under 4 meV more in the first or 8 meV in the second, and that gain is counted. One that runs out of steps may have up to 50 meV left. The size correction (after Kumagai and Oba) uses a static permittivity of 9.8.", "The remaining notes are on the crystal's structure and ground state.", "Without spin–orbit coupling, a narrow gap in r²SCAN+rVV10 of a compound of Sb, Te, Hg or Tl can be too wide as well as too narrow.", "With spin–orbit coupling a gap in r²SCAN+rVV10 is usually too narrow, so it needn't be nearer the real one than the gap without."], "caution": "Some of these results are doubtful; see the notes after them.", "values": {"host_band_gap_eV": 1.59, "stable_charges": [2, 0], "further_charges_may_be_stable": true, "transition_levels": [{"charges": "+2/0", "above_valence_band_eV": 0.83, "below_conduction_band_eV": 0.76}], "formation_energy_with_fermi_level_at_valence_band_top_eV": {"+2": -0.32, "+1": 0.76, "0": 1.34}, "formation_energy_with_fermi_level_in_mid_gap_eV": 1.27, "growth_for_these_energies": {"favours_the_defect": "most", "chemical_potentials_from_elements_at_0_K_eV": {"Se": -1.45}, "in_equilibrium_with": ["the phases into which the crystal would decompose, in its place", "elemental Cd", "solid CdSe from the Materials Project"]}, "opposite_growth": {"chemical_potentials_from_elements_at_0_K_eV": {"Se": -0.42}, "in_equilibrium_with": ["the phases into which the crystal would decompose, in its place", "elemental Te", "solid CdSe from the Materials Project", "solid CdTe from the Materials Project"], "adds_to_formation_energy_eV": 1.03}, "capture_of_a_carrier": {"charge_before": 1, "captures": "electron", "zero_phonon_line_eV": 1.01, "relaxation_energy_eV": 0.68, "mean_phonon_energy_meV": 15, "huang_rhys_factor": 44.7, "classical_barrier_to_nonradiative_capture_eV": 0.04, "emission_peak_if_radiative_eV": null, "emission_width_at_300_K_eV": null}}, "structure": {"cell": {"a": 6.09, "c": 12.104}, "sites": [["Cd", "8i", 0.2392, 0.2392, 0.3644], ["Te", "2a", 0, 0, 0], ["Se", "2b", 0, 0, 0.5], ["S", "4d", 0, 0.5, 0.25]], "relaxed_in": "r²SCAN+rVV10", "starting_structure": "a calculated one from the Alexandria database"}, "ground_state": {"method": "r²SCAN+rVV10", "program": "our DFT code", "energy_above_hull_meV_per_atom": 24, "magnetic_order": "none"}, "notes_on_the_results": {"notes": ["Aligned by the mean electrostatic potential, HSE06's valence-band top lies 0.28 eV below r²SCAN+rVV10's, and its conduction-band bottom 0.24 eV above r²SCAN+rVV10's, whose gap is 1.07 eV with the supercell's settings. These values leave out spin–orbit coupling, which narrows the ground state's gap by 0.14 eV. Unless it is said below, a deep level stays put while those edges move, so its depth changes by that edge's shift.", "The level (+2/0) takes more than one electron at once (negative U), and there the charge +1 lies 0.25 eV higher.", "At a charge of +2, its 4 nearest Cd (at first 2.63 Å away) move about 0.6 Å outwards. At a charge of 0, its 4 nearest Cd (at first 2.63 Å away) move by up to 0.5 Å outwards and 0.6 Å inwards.", "These energies put the crystal 24 meV per atom above its competing phases of other formulas, which is within the functional's error, so it is taken as level with them, which narrows the chemical potentials' range or fixes them.", "At a charge of +1 the defect can capture an electron from the conduction-band bottom, which frees 1.01 eV. The atoms then move, by 7.3 amu^½ Å in mass-weighted distance, and give 0.68 eV to phonons, so the emission peaks at 0.34 eV. Of that relaxation, 0.09 eV is the correction for the cell's size, mostly for the ions' polarisation beyond it. The motion and its forces are only those within the cell. By the forces that set off that motion, the phonons' mean energy is 15 meV, and so the Huang–Rhys factor is 45. That makes the band 0.24 eV wide at half its height in the cold, and 0.45 eV at 300 K. The two states' parabolas cross 0.04 eV up, which is the classical barrier to capture without light. Any error in HSE06's gap passes into these energies. This capture is at the level (+1/0), 0.58 eV above the valence-band top and 1.01 eV below the conduction-band bottom. That isn't among the levels above, since the state at a charge of +1 misses being stable by 0.25 eV where it comes nearest. In that state, with one unpaired electron and 60% of the atoms' spin on two Cd and two S, its 4 nearest Cd (at first 2.63 Å away) move by up to 0.6 Å outwards and 0.2 Å inwards. Stiff modes rule the phonons' mean energy, so the Huang–Rhys factor is a lower bound. By these energies so much of what the capture frees goes to phonons that it would hardly give light, so its peak and width are only for information. In our tests in GaN, this method's emission peaks were 0.15 to 0.9 eV too low.", "No run was made at a negative charge, since the search stops where PBEsol shows no level of the defect's own for more electrons, so such a state isn't ruled out.", "With the Fermi level less than 0.16 eV above the valence-band top its energy is below zero, so it would form until it had pushed the Fermi level back."]}, "run_times": {"this_property": ["Our DFT code, r²SCAN single point, 2 runs (8 atoms): 6 s (75 k-points) and 24 s (200 k-points) on 4 vCPUs.", "Our DFT code, r²SCAN single point with band energies, 3 runs (8 atoms, 75 k-points): from 10 s (bands at 4 k-points) to 15 s (bands at 3 k-points) on 4 vCPUs (Intel Xeon), summing to 36 s.", "Our DFT code, HSE06 single point (8 atoms, 75 k-points): 44 s on 16 vCPUs (AMD EPYC).", "Our DFT code, r²SCAN DFPT Γ-point phonons, permittivity and Born charges with their ground state (8 atoms, 5×5×5 k-mesh, 8×8×8 k-mesh for the density and further k-points of its own for the field's response): 2.3 min on 16 vCPUs (AMD EPYC).", "pydefect, finite-size charge corrections, 7 runs: 2 to 4 s each on 4 vCPUs (AMD EPYC), summing to 17 s.", "Its runs, timed or not, include those on the perfect crystal, and any on an element, but not those behind its hull of competing phases."]}}